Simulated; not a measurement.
{"formula": "MoCrP", "space_group": "P-62m", "property": "magnetic moments under pressure", "method": {"name": "r²SCAN, from cells of slightly less and more volume with the shape and atoms relaxed, at 0 K", "program": "dft", "known_error": "In our tests of r²SCAN on three strongly magnetic metals, the net moment's fall with pressure was within 12% of the measured one in two of them, but three times too small in YFe₂, and in 29 crystals whose d ln m/d ln V was 1 or more, another meta-GGA found no magnetic order in half, and typically differed by a factor of two in the rest."}, "notes": ["r²SCAN can give V, Cr or Mn moments that are too large, or that the real metal lacks, and may then make it far too soft. In one test, on ten metals in which a third or more of the atoms were of those elements and had at least 1 μB, three bulk moduli were 24 to 43% below the measured ones, and the rest within 18%.", "The remaining notes are on the crystal's structure and ground state.", "r²SCAN puts the magnetic metals Cr, Fe and Co too low in energy beside many of their compounds, so one that has been made can seem unstable, most of all where that element is among its competing phases.", "A non-collinear magnetic order, of which none was calculated, may be lower.", "r²SCAN can give a metal moments that are too large, or that the real one lacks, and can choose the wrong order."], "caution": "The crystal's structure or ground state is in some doubt; see the notes after the results.", "values": {"log_moment_slope_with_log_volume": 2.62, "hydrostatic_bulk_modulus_GPa": 207}, "structure": {"cell": {"a": 6.153, "c": 3.564}, "sites": [["Mo", "3f", 0.4088, 0, 0], ["Cr", "3g", 0.7534, 0, 0.5], ["P", "1a", 0, 0, 0], ["P", "2d", "1/3", "2/3", 0.5]], "relaxed_in": "r²SCAN", "starting_structure": "a calculated one from the Alexandria database"}, "ground_state": {"method": "r²SCAN", "program": "dft", "energy_above_hull_meV_per_atom": 85, "magnetic_order": "antiferromagnetic", "kind_of_order_is_decided_in_this_method": false}, "notes_on_the_results": {"notes": ["With 2% less and more volume (steps of 0.02 in ln V), and the shape and atoms relaxed, in the same magnetic order, the pressure changes by +4.37 and −3.91 GPa, which is a bulk modulus of 207 GPa. Each 1% of volume changes a by 0.37% and c by 0.27%.", "The integral of the spin density's size, which is 0.86 μB per atom, changes by −5.23% when squeezed and by +5.27% when stretched, so d ln m/d ln V is 2.62.", "The remaining notes are on the crystal's structure and ground state.", "The magnetic order is undecided, since the lowest states are too close to rank with confidence.", "In its magnetic order, a distortion shifts atoms by up to 0.06 Å, which is averaged out in the structure that is given."]}, "run_times": {"this_property": ["r²SCAN relaxation in a fixed cell, 6 runs (18 atoms, 392 k-points, spin-polarised): from 30 s (2 steps) to 2.2 min (4 steps) on 16 vCPUs, summing to 7.5 min."]}}